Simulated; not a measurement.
{"formula": "Ca2Zn3Ga4Si", "space_group": "P-4m2", "property": "Bader charges", "method": {"name": "r²SCAN, with Bader's analysis of the density", "program": "our DFT code", "known_error": "In our tests on over 100 crystals, our DFT code's and VASP's mean charges of an element differed by 0.01 e in the median, and by about 0.3 e at most, in perchlorates, where our DFT code's match a calculation with all the electrons."}, "notes": ["Sites are numbered by element in the order of the structure's list, and are given only where an element's atoms differ by 0.05 e or more.", "A Bader charge is not an oxidation state: in a salt it's usually smaller, and in an alloy it also counts how the atoms share the space.", "Our own script averages the atoms' charges, and gives any maximum of the density on a bond between two like atoms of a non-metal or metalloid to those atoms.", "Electrons between the atoms, as in an electride, count as an atom's unless the density has a maximum there."], "values": {"mean_charges_e": {"Ca": 1.39, "Zn": -0.3, "Ga": -0.35, "Si": -0.48}, "charges_of_unlike_sites_e": {"Zn1": -0.07, "Zn2": -0.41, "Ga1": -0.26, "Ga2": -0.26, "Ga3": -0.44}, "mean_basin_volumes_Å3": {"Ca": 14.3, "Zn": 18.2, "Ga": 20.3, "Si": 21.5}}, "structure": {"cell": {"a": 4.119, "c": 10.972}, "sites": [["Ca", "2g", 0, 0.5, 0.2524], ["Zn", "1a", 0, 0, 0], ["Zn", "2g", 0, 0.5, 0.6384], ["Ga", "1c", 0.5, 0.5, 0.5], ["Ga", "1d", 0, 0, 0.5], ["Ga", "2g", 0, 0.5, 0.8612], ["Si", "1b", 0.5, 0.5, 0]], "relaxed_in": "r²SCAN", "starting_structure": "a calculated one from the Alexandria database"}, "ground_state": {"method": "r²SCAN", "program": "our DFT code", "energy_above_hull_meV_per_atom": 53, "magnetic_order": "none"}, "run_times": {"this_property": ["Our DFT code, r²SCAN single point with Bader charges (10 atoms, 432 k-points): 64 s on 4 vCPUs (Intel Xeon)."]}}